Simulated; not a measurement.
{"formula": "Ba2NdRuO6", "space_group": "C2/m", "property": "orbital make-up of the electronic states", "method": {"name": "r²SCAN, with Löwdin's projections of the states", "program": "our DFT code", "known_error": "In our tests on 61 crystals, our DFT code and VASP agreed within 0.05 eV on a centre and 1 point on a share nine times in ten, but another choice of orbitals often changes a share by 10 to 60% of itself, and typically moves a centre by 0.1 eV, or by 0.3 for an early metal's d and 0.7 for a metal's p."}, "notes": ["Our DFT code projects the states on free atoms' orbitals, made orthogonal by Löwdin's method, and our own script averages over energy, so counts and shares are approximate.", "A shell's centre is the mean energy of the middle 80% of its filled states, over all its element's atoms, and its marks are the means around their 10% and 90% points. Its count includes its share of the bonds, so a formally empty shell has one too.", "What a shell has below the lowest energy that is counted, as in the 2s bands of N, O and F, is left out, so its count can be short.", "Energies are from the valence-band top, and states are counted down to −12 eV, or −17 for Ba 5p. A shell may have gaps between its marks, so its centre is a mean and needn't be a level. Weight in a distant band can pull a mark far out, and the centre too.", "The shares of the highest filled and the lowest empty state are means over any states that are degenerate with them. Those within 0.3 eV can differ, since a flatter band nearby can outweigh that state.", "The rest of the states lies in shells that aren't named, such as most elements' outer s, or in no orbital, as between the atoms. Most metals' empty p shells aren't projected on, so their neighbours' counts and shares take in part of that weight.", "The empty d shell of Ba is projected on for the shares, and not for the counts.", "The d shells of Ba and Nd are wide enough to take in part of the neighbours' states, so their weight in the filled states can be too high.", "These states are calculated without spin–orbit coupling, which would split Ba 5p.", "The remaining notes are on the crystal's structure and ground state.", "Nd is calculated as trivalent, with its 4f electrons held in the core, so their moment and levels are left out. Its PAW file is pslibrary's, regenerated with an added f projector that was set by agreement with VASP.", "r²SCAN can choose the wrong magnetic order, or give one to a crystal that really has none."], "caution": "The crystal's structure or ground state is in some doubt; see the notes after the results.", "structure": {"cell": {"a": 10.4, "b": 5.999, "c": 6.043, "beta": 125.31}, "sites": [["Ba", "4i", 0.2487, 0, 0.7468], ["Nd", "2a", 0, 0, 0], ["Ru", "2d", 0, 0.5, 0.5], ["O", "4i", 0.2716, 0, 0.228], ["O", "8j", 0.0227, 0.2699, 0.2951]], "relaxed_in": "r²SCAN", "starting_structure": "a calculated one from the Materials Project"}, "values": {"filled_shells": {"Ba 5p": {"electrons_per_atom": 5.9, "centre_eV": -11.51, "lower_mark_eV": -11.7, "upper_mark_eV": -11.0}, "Nd 5d": {"electrons_per_atom": 1.5, "centre_eV": -3.08, "lower_mark_eV": -7.1, "upper_mark_eV": -1.3}, "Ru 4d": {"electrons_per_atom": 5.5, "centre_eV": -4.1, "lower_mark_eV": -5.4, "upper_mark_eV": -0.3}, "O 2p": {"electrons_per_atom": 5.0, "centre_eV": -2.41, "lower_mark_eV": -4.8, "upper_mark_eV": -0.9}}, "shares_within_0.3_eV_of_the_valence_band_top_percent": {"O 2p": 53, "Ru 4d": 39, "Ba 5d": 4, "Nd 5d": 1, "the rest": 3}, "shares_within_0.3_eV_of_the_conduction_band_bottom_percent": {"Ru 4d": 63, "O 2p": 19, "Nd 5d": 11, "Ba 5d": 4, "the rest": 2}, "shares_of_the_highest_filled_state_percent": {"O 2p": 55, "Ru 4d": 39, "Ba 5d": 3, "the rest": 2}, "shares_of_the_lowest_empty_state_percent": {"Ru 4d": 65, "Nd 5d": 15, "O 2p": 14, "Ba 5d": 5, "the rest": 2}}, "ground_state": {"method": "r²SCAN", "program": "our DFT code", "energy_above_hull_meV_per_atom": 0, "magnetic_order_without_4f_moments": "antiferromagnetic"}, "notes_on_the_results": {"notes": ["The highest energy at which Ba 5p holds most of the states is −11.29 eV, and the next band begins 5.45 eV above that.", "The remaining notes are on the crystal's structure and ground state.", "Without a U, the gap in r²SCAN of a compound with moments on an open d shell can be several times too narrow.", "The ground state leaves out spin–orbit coupling, which is strong on Ru, and can change or remove the moments, and with them the order and any gap."]}, "run_times": {"this_property": ["Our DFT code, r²SCAN single point with density of states, 2 runs (20 atoms, 48 k-points, 567-point k-mesh for the density of states, spin-polarised): 1.7 to 2.1 min each on 16 vCPUs (AMD EPYC).", "Of these, the runs added for the analysis of the shells (methods run: r²SCAN) used 34 vCPU-minutes.", "Of these, the runs added for the analysis of the band edges (methods run: r²SCAN) used 27 vCPU-minutes.", "A calculation may also rest on runs that weren't added for it."]}}